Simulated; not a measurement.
{"formula": "Rb2K3AuP2", "space_group": "P6_3/mmc", "property": "relaxed structure and formation energy", "method": {"name": "r²SCAN+rVV10", "program": "dft"}, "notes": ["A learned potential took the relaxation's first steps, and DFT finished it. No distortion of lower symmetry was looked for, except any that an order of spins or orbitals brings, so the crystal may be unstable against one.", "The values with spin–orbit coupling rest on a further run, with no atom moved. All the others leave it out.", "The hull is built from a list of measured and predicted phases of these elements, in the same method. Most of those were relaxed by a learned potential and then loosely by DFT, which in a few left the potential's cell as it was.", "In our tests the cohesive energies of 22 transition metals missed by 0.4 eV per atom on average, and a compound carries its elements' errors in proportion.", "A label such as K1 counts that element's sites, in the structure's order.", "The formation energy is relative to bcc Rb, bcc K, fcc Au and black P (measured enthalpies usually start from red P or else from white P, which lies higher).", "Our list of phases has no other structure of this formula, so none was compared."], "caution": "Some of these results are doubtful; see the notes after them.", "values": {"formation_energy_eV_per_atom": -0.477, "energy_above_hull_meV_per_atom": 0, "cohesive_energy_eV_per_atom": 2.39, "band_gap_eV": 0.61, "gap_is_direct": false, "least_direct_gap_eV": 0.74, "density_g_per_cm3": 3.42, "volume_Å3_per_atom": 33.18, "magnetic_order": "none", "formation_energy_with_spin_orbit_eV_per_atom": -0.479, "band_gap_with_spin_orbit_eV": 0.61, "least_direct_gap_with_spin_orbit_eV": 0.67, "dimensions_of_bonding": 3, "is_polar": false, "nearest_neighbours_Å": {"Au–P": 2.38, "K–Au": 3.26, "K–P": 3.29, "Rb–P": 3.38}, "neighbours": {"Rb": "4 P (1 at 3.38 and 3 at 3.58 Å), 3 Rb at 3.77 Å and 4 K (3 at 3.80 and 1 at 3.87 Å) [RbP₄ tetrahedron, angles 104 to 115°]", "K1": "3 Au at 3.26 Å, 6 K at 3.77 Å and 2 Rb at 3.87 Å", "K2": "3 P at 3.29 Å, 4 K (3 at 3.77 and 1 at 3.81 Å) and 3 Au at 3.77 Å", "Au": "2 P at 2.38 Å (180° apart) and 3 K at 3.26 Å", "P": "1 Au at 2.38 Å, 3 K at 3.29 Å and 4 Rb (1 at 3.38 and 3 at 3.58 Å) [PAuK₃Rb₄ cube]"}, "lowest_mixture_of_other_formulas": [{"formula": "K5AuP2", "space_group": "P6_3/mmc", "share_of_atoms": 0.6, "formation_energy_eV_per_atom": -0.489, "structure_is_from": "the Materials Project"}, {"formula": "Rb5AuP2", "space_group": "P6_3/mmc", "share_of_atoms": 0.4, "formation_energy_eV_per_atom": -0.451, "structure_is_by_analogy": true}], "energy_above_that_mixture_meV_per_atom": -4}, "structure": {"cell": {"a": 5.641, "c": 19.266}, "sites": [["Rb", "4f", "1/3", "2/3", 0.0492], ["K", "2c", "1/3", "2/3", 0.25], ["K", "4e", 0, 0, 0.1512], ["Au", "2d", "1/3", "2/3", 0.75], ["P", "4f", "1/3", "2/3", 0.6263]], "relaxed_in": "r²SCAN+rVV10", "before_relaxation": {"source": "a calculated one, made by putting other elements into a structure from the Materials Project or the Crystallography Open Database and relaxing it with the learned potential PET-OMat", "space_group": "P6_3/mmc", "cell": {"a": 5.766, "c": 19.477}, "sites": [["Rb", "4f", "1/3", "2/3", 0.0494], ["K", "2c", "1/3", "2/3", 0.25], ["K", "4e", 0, 0, 0.1486], ["Au", "2d", "1/3", "2/3", 0.75], ["P", "4f", "1/3", "2/3", 0.6263]]}}, "notes_on_the_results": {"notes": ["With a gap as narrow as this crystal's, r²SCAN+rVV10 can put the wrong valley lowest, as it does in Ge.", "No moments survive from a start with parallel spins.", "The band gap is indirect, from M to Γ. The least direct gap lies at Γ.", "At its size, the gap in r²SCAN+rVV10 is typically 20 to 40% too narrow, by our tests, and can be under half the real one."], "on_the_method": {"known_error": "On compounds with a large volume per atom in our tests, it missed measured formation enthalpies by 0.06 eV per atom and volumes by 1.7% on average. Its competing phases and elements may have used any of our builds. Put on one zero, their energies agreed within 0.13 meV per atom in nine of ten, but about one magnetic run in fifty ended in another state."}}, "run_times": {"relaxation_and_ground_state": ["The learned potential PET-MAD, first guess at the structure, which DFT may not use (16 atoms): 16 s on 4 vCPUs (AMD EPYC).", "r²SCAN+rVV10 single point, 4 runs (16 atoms): from 20 s (50 k-points) to 39 s (98 k-points) on 4 vCPUs (Intel Xeon), summing to 2.0 min.", "r²SCAN+rVV10 relaxation (16 atoms, 50 k-points, 5 steps): 13 s on 16 vCPUs (AMD EPYC).", "r²SCAN+rVV10 single point with band energies (16 atoms, 72 k-points, bands at 47 k-points): 8 s on 16 vCPUs (AMD EPYC).", "r²SCAN+rVV10 single point with band energies (16 atoms, 72 k-points, bands at 8 k-points): 32 s on 4 vCPUs (Intel Xeon).", "r²SCAN+rVV10+SOC single point with band energies (16 atoms, 50 k-points, bands at 8 k-points): 11 s on 16 vCPUs (AMD EPYC).", "Together these used 20 vCPU-minutes."]}}